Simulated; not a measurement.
{"formula": "PrPtSn", "space_group": "P-62m", "property": "optical response and colour of a metal", "method": {"name": "r²SCAN", "program": "our DFT code", "known_error": "In our tests on 21 metals, its reflectance near 633 nm missed the measured one by 4 percentage points in the median, but by 19 to 28 in copper, TiN and AuAl₂, and in an earlier test by 38 in VN."}, "notes": ["The spectrum is that of independent particles, without local fields or spin–orbit coupling. The free electrons' damping isn't calculated, but taken as 0.1 eV. The transitions between bands are smeared by 0.1 eV, and their lifetimes, which would smooth peaks and dips, are left out.", "A reflectance is a flat surface's at normal incidence, and the colour is that of its mirror reflection in daylight. They and ε are means over polarisations. The film is free-standing and has that mean ε, and the sunlight is AM1.5G. The sphere is far smaller than the wavelength, and a value for a range is a mean over photon energy. The dip is the lowest clear local minimum from 390 to 750 nm, and its place is only rough.", "The 4f electrons of Pr are held in the core, so every transition from or to them is missing.", "The lowest plasmon is taken as the first energy at which ε₁ rises through zero with an ε₂ under 2, or under 5 if that zero is sharp. The strongest peak of energy loss can lie far higher. Over 8 eV ε₁ often grazes zero, so the plasmon can be many eV wide, and another zero could have counted. Its energy hasn't been tested against measurement.", "The remaining notes are on the crystal's structure and ground state.", "Pr is calculated as trivalent, with its 4f electrons held in the core, so their moment and levels are left out. Its PAW file is pslibrary's, regenerated with an added f projector that was set by agreement with VASP.", "The ground state's values with spin–orbit coupling are our DFT code's without it, plus the changes that VASP finds in r²SCAN, since our DFT code can't add it with our PAW files that hold 4f electrons in the core."], "structure": {"cell": {"a": 7.642, "c": 4.158}, "sites": [["Pr", "3f", 0.4108, 0, 0], ["Pt", "1a", 0, 0, 0], ["Pt", "2d", "1/3", "2/3", 0.5], ["Sn", "3g", 0.7488, 0, 0.5]], "relaxed_in": "r²SCAN", "starting_structure": "a calculated one from the Materials Project"}, "values": {"unscreened_plasma_energy_of_free_electrons_eV": 2.45, "least_unscreened_plasma_energy_over_polarisations_eV": 1.95, "polarisation_of_plasmon_and_onset": "along c", "lowest_plasmon_eV": 13.64, "interband_onset_eV": null, "reflectance_percent": {"450 nm": 47, "550 nm": 49, "633 nm": 54, "650 nm": 53}, "permittivity_at_633_nm": {"ε1": 6.6, "ε2": 25}, "dip_in_reflectance": {"wavelength_nm": 510, "reflectance_percent": 43}, "interband_ε2": {"0.5 eV": 19, "0.75 eV": 11, "1 eV": 23, "1.25 eV": 27, "1.5 eV": 28, "2 eV": 26, "3 eV": 20, "5 eV": 9.0}, "colour_CIELAB": {"L*": 76, "a*": 6, "b*": 3, "C*": 7}, "sunlight_absorbed_by_an_opaque_piece_percent": 48, "daylight_through_a_10_nm_film_percent": 24, "width_of_hyperbolic_range_eV": 0.0, "absorption_of_a_small_sphere_in_water_um2_per_um3": {"400 to 700 nm": 11, "700 to 1350 nm": 3.3}, "mean_interband_ε2_from_800_to_2500_nm": 21}, "ground_state": {"method": "r²SCAN", "program": "our DFT code", "energy_above_hull_meV_per_atom": 0, "magnetic_order_without_4f_moments": "none"}, "notes_on_the_results": {"notes": ["The free electrons' plasma energy is 2.45 eV (2.0 across c and 3.2 along c). The plasmon is given for light polarised along c, where the crystal conducts best. That polarisation's ε₁ first rises through zero at 0.57 eV, but with an ε₂ of 22 that is too damped to count as a plasmon. The lowest zero that is sharp, or has little loss, is the plasmon at 13.64 eV.", "Up to 8 eV, the mean ε₂ of the transitions between bands has local peaks of 33 at 1.6 eV and 23 at 3.1 eV. For light polarised along c, the ε₂ of the transitions between bands is already over 1 at 0.3 eV, the lowest energy that is looked at, so no onset is given. A clear window, in which it stays under 1 just above the plasmon, is looked for only where the plasmon lies under 5 eV.", "At 633 nm, depending on the polarisation, it reflects 56% across c and 48% along c, a contrast of 9 points by the unrounded values.", "Between 0.5 and 5 eV, a small sphere of it in water absorbs with its most prominent peak at 2.32 eV, where its cross-section for each volume is 14 μm² per μm³ and ε is 4.8 + 11i for the polarisation that absorbs most. By 5 eV that cross-section has risen further, to 57. The sphere's plasmon needs ε₁ near −3.5 and a small ε₂.", "From 0.3 eV, the lowest energy that is looked at, to 0.57 eV, ε₁ is negative for one polarisation and positive for another, and that is the widest of several such stretches. But to count as hyperbolic it has to be larger in size than ε₂ in both, and no such range is 0.05 eV wide. Within that stretch it comes nearest at 0.40 eV, where ε is 13 + 25i across c and −16 + 30i along c."]}, "run_times": {"this_property": ["Our DFT code, r²SCAN single point with independent-particle optics (9 atoms, 396 k-points, 90 empty bands): 14 min on 4 vCPUs (AMD EPYC)."]}}